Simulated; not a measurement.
{"formula": "C22H18Cr2HgO10", "space_group": "P-1", "property": "spin–orbit splittings at the band edges", "method": {"name": "r²SCAN with spin–orbit coupling", "program": "dft", "known_error": "In our tests on 11 semiconductors with no atom heavier than tellurium, r²SCAN's split-off energies were typically 5% under the measured ones (in Carrier and Wei, arXiv:cond-mat/0403409), while its gaps are usually too narrow, and its spin splittings have had only one test against measurement (Sakano et al., arXiv:1205.3005)."}, "notes": ["The bands, and so the gap, were made self-consistent with spin–orbit coupling, with no atom moved.", "The crystal has an inversion, which with time reversal keeps every level twofold, so no band's spins are split.", "Coordinates of k are in the reciprocal axes of the conventional cell.", "The remaining notes are on the crystal's structure and ground state.", "In a crystal of molecules, the gap in r²SCAN+rVV10 was typically 35 to 45% narrower than by G₀W₀ in our tests."], "values": {"r²SCAN_gap_without_the_coupling_eV": 2.67, "r²SCAN_gap_with_the_coupling_eV": 2.71, "valence_top_at": "near k = (0.17, 0.21, −0.54)", "conduction_bottom_at": "near k = (0.25, −0.58, 0.46)", "valence_spin_splitting_meV": 0, "valence_spin_splitting_coefficient_α_eV_Å": 0, "conduction_spin_splitting_meV": 0, "conduction_spin_splitting_coefficient_α_eV_Å": 0}, "structure": {"cell": {"a": 6.091, "b": 7.481, "c": 13.657, "alpha": 96.07, "beta": 98.97, "gamma": 113.2}, "sites": [["Cr", "2i", 0.1995, 0.1299, 0.8425], ["Hg", "1a", 0, 0, 0], ["H", "2i", 0.0207, 0.3096, 0.1593], ["H", "2i", -0.0147, 0.4875, 0.3737], ["H", "2i", 0.1806, 0.7595, 0.528], ["H", "2i", 0.2782, 0.1622, 0.2783], ["H", "2i", 0.2282, 0.4616, 0.4517], ["H", "2i", 0.2748, 0.5604, 0.3406], ["H", "2i", 0.446, 0.8611, 0.8255], ["H", "2i", 0.4797, 0.1048, 0.6913], ["H", "2i", 0.4628, 0.8329, 0.4873], ["C", "2i", -0.0266, 0.8712, 0.3898], ["C", "2i", 0.0517, 0.8019, 0.796], ["C", "2i", 0.0044, 0.748, 0.1407], ["C", "2i", 0.0789, 0.0107, 0.6823], ["C", "2i", 0.0843, 0.122, 0.2672], ["C", "2i", 0.1828, 0.555, 0.4034], ["C", "2i", 0.2989, 0.8892, 0.7858], ["C", "2i", 0.3168, 0.0175, 0.7159], ["C", "2i", 0.2646, 0.7597, 0.4631], ["C", "2i", 0.3889, 0.3754, 0.8232], ["C", "2i", 0.4428, 0.2053, 0.9564], ["O", "2i", 0.1261, 0.6619, 0.1409], ["O", "2i", 0.1755, 0.226, 0.5652], ["O", "2i", 0.2012, 0.884, 0.3991], ["O", "2i", 0.3861, 0.7425, 0.9787], ["O", "2i", 0.5069, 0.5315, 0.81]], "relaxed_in": "r²SCAN+rVV10", "starting_structure": "a measured one from the Crystallography Open Database"}, "ground_state": {"method": "r²SCAN+rVV10", "program": "dft", "energy_above_hull_meV_per_atom": 313, "magnetic_order": "none"}, "notes_on_the_results": {"notes": ["Without the coupling, neither edge is a threefold level that lies clear of the other bands, so no split-off energy is given.", "The remaining notes are on the crystal's structure and ground state.", "Its volume ends 7% smaller than in the measured structure from which it began. The calculation leaves out thermal and zero-point expansion."]}, "run_times": {"this_property": ["r²SCAN single point, 2 runs (53 atoms): 8 s (18 k-points) and 26 s (90 k-points) on 16 vCPUs (Intel Xeon).", "r²SCAN single point with band energies, 3 runs (53 atoms, 18 k-points): from 12 s (bands at 15 k-points) to 34 s (bands at 63 k-points) on 16 vCPUs (Intel Xeon), summing to 64 s.", "r²SCAN+SOC single point with band energies (53 atoms, 18 k-points, with a search for the band edges over many further k-points): 48 s on 16 vCPUs (Intel Xeon).", "Together these used 39 vCPU-minutes."]}}